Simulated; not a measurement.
{"property": "core-level binding energies and their shifts (XPS)", "surface": "α-cristobalite SiO₂(101) with 2.4 OSiMe₃ and 2.4 OH per nm²", "species": "SiF2 (silicon difluoride), after a reaction on the surface. It has become CH3F2Si (with CH3 from the slab, bonded to the surface's Si). Within the slab 1 Si–C bond opened.", "structure_from": "r²SCAN+rVV10 in our DFT code relaxed it, after a search with a learned potential. That search was for the whole adsorbate and met this product on the way, so other products may lie lower, and the barrier to it wasn't calculated. In that functional it lies at -1.84 eV from the clean slab and the free adsorbate.", "series": ["Core levels of the products of the adsorption of SiF2 on the metals, nitrides and oxides that meet in selective deposition, changing the surface"], "slab": "The slab was cut from the bulk crystal, with two sheets of tetrahedra. Its lowest layers are held at the bulk's places, and their cut bonds are capped with H. Its top was annealed with the learned potential PET-MAD-S 1.6, and r²SCAN+rVV10 then chose among several forms. SiMe₃ took the place of H in half of the silanols. Here its cell has 64 O, 37 Si, 48 H, 12 C and 2 F in all, on 1.63 nm², which makes 0.61 of the added species per nm². The groups are crowded, and this is one of several ways to place them.", "definition": "A binding energy is the energy that takes one electron out of that atom's core shell, with the other electrons relaxed and the nuclei held, as in the main line of an X-ray photoelectron spectrum (XPS). It counts from the clean face's vacuum level, with the substrate's own lines held where they are on the clean face, as spectra are aligned in practice. A measured spectrum counts from the sample's Fermi level, and so lies several eV lower, so it's the distances between the lines here, the substrate's included, that compare with one. A shift is this line less the other, so that a positive one is a higher binding energy. Its initial-state part is the change in the depth of the shell's Kohn–Sham level without a hole, and its final-state part is the rest, which is negative where the hole is better screened. Satellites, multiplets and vibrations are left out.", "method": "Plane-wave PAW DFT in VASP 6.6.1, in r²SCAN, HSE06 and PBEsol, all on that one structure, with a cutoff of 450 eV, real-space projectors, Gaussian smearing of 0.05 eV, the Γ point, and the Coulomb kernel cut off across the vacuum. The PAW files are O, Si_GW, H, C and F. Each energy is the difference of two self-consistent total energies, with and without the hole (ΔSCF). The hole is spherical and has no spin, and the rest of the core is frozen. The runs have no spin. The electron leaves the slab. Our own classical correction turns the thin slab, with a hole in every cell, into a thick solid with one hole. It treats the hole as a charge in a layered dielectric (after Komsa and Pasquarello, Phys. Rev. Lett. 110, 095505, 2013), whose permittivity is the slab's own answer to a field in r²SCAN. With a hole the bands' fillings are held, with few or no empty bands, so VASP's warnings of too few bands and of their order are expected. The energy is minimised until a step gains under 3 meV, or for at most 16 steps (twice, if those still gain over 30), in PBEsol from the ground state's orbitals, and then in each other functional from the last one's. That aims at the state which grows out of the ground state, though where the hole pulls an empty level down, electrons can drift into it. Charges are Bader's, from critic2, and count the hole's own. They're only a rough guide to a shift, since a hole makes its atom's basin swell, and the border between two atoms of one element moves easily. So a species' gain of Bader electrons overstates what the hole draws from the slab, most of all where its atom is bonded to the surface. A bond here is a distance within about 0.4 Å of the sum of two covalent radii.", "scale": "The calculation gives only differences, so each functional is made to match one measured line of each element, which no shift depends on: Si 2p3/2 at 107.1 eV in SiH4 gas (our estimate from the 107.3 eV that Ozaki et al., 2016 give for Si 2p, which we take for the doublet's centre); F 1s at 694.31 eV in HF gas (as given by Beach, 1985); C 1s at 290.84 eV in CH4 gas (as given by Wang and Chong, 2025); O 1s at 539.9 eV in H2O gas (as given by Ozaki et al., 2016).", "known_errors": "Our lab check was on OH, water and small molecules on oxides, half of them on TiO₂. r²SCAN missed 14 measured shifts between two lines of one element in one sample by 0.30 eV on average, or 11% of their mean size (HSE06 by 0.31 eV and PBEsol by 0.29 eV), and by 1.1 at most, and had the right sign in 14 of the 14 of 0.2 eV or more. It missed 4 distances between lines of unlike elements by 0.34 eV on average, or 0.16% (HSE06 by 0.26 eV and PBEsol by 0.53 eV), and by 0.5 at most. That met our own marks. It had no case like this one, with such a species on this sort of substrate, so these values' errors may be larger. On the molecules by which we chose the PAW files, r²SCAN's shifts differed on average from those of all-electron PySCF, whose whole core relaxes, by 0.18 eV for Si (7%; 6 molecules; 0.11 eV in the final-state part alone), 0.03 eV for F (3%; 8 molecules; 0.01 eV in the final-state part alone), 0.05 eV for C (1%; 10 molecules; 0.03 eV in the final-state part alone) and 0.03 eV for O (2%; 8 molecules; 0.05 eV in the final-state part alone). In tests on a few insulators and semiconductors, a line moved by 0.03 eV on average and 0.16 at most with the holes twice as far apart, at the same coverage (21 holes, in PBEsol); by 0.03 eV on average and 0.10 at most with a thicker slab (9 holes, in PBEsol); by 0.01 eV on average and 0.08 at most with a finer k-mesh (15 holes, in PBEsol); by 0.03 eV on average and 0.13 at most with a cutoff of 600 eV and exact projectors (9 holes, in r²SCAN). Between our thin slabs of one compound, the distance of the substrate's own lines from each other varies by up to about 0.4 eV (0.7 in SrTiO₃). No shift of a surface species from a free molecule was checked against measurements, and such a one also has the error of the face's vacuum level. The lines are for this coverage, and include the field of the species in the other cells. In three PBEsol tests outside metals, a quarter of the coverage moved a line by 0.14 to 0.37 eV, or 14 to 27% of the species' change to the vacuum level. A line also depends on its structure: bonds 0.02 Å shorter moved one molecule's Hf 4f by 0.22 eV.", "substrate": {"about": "Its own lines are of a hole on one atom near the clean slab's middle, which is only 7 Å under its outermost atoms, moved by their initial-state shifts to the mean of that element's atoms there.", "binding_energy_eV": {"Si 2p3/2": {"r²SCAN": 107.84, "HSE06": 107.87, "PBEsol": 107.58}, "O 1s": {"r²SCAN": 537.27, "HSE06": 537.23, "PBEsol": 537.22}}, "electronic_permittivity_in_the_slab's_middle_in_r²SCAN": 2.2, "change_of_the_vacuum_level_from_the_clean_face's_in_r²SCAN_eV": 0.16}, "lines": [{"line": "Si 2p3/2", "atom": "Si1", "which_is": "Si in F2Si, bonded to 2 F, and to C and Si of the surface", "atoms_like_it_with_itself": 1, "bond_lengths_ang": {"F": [1.6, 1.62], "surface C": [1.84], "surface Si": [2.37]}, "height_over_the_clean_face's_outermost_heavy_atom_ang": -1.2, "binding_energy_eV": {"r²SCAN": 106.98, "HSE06": 107.05, "PBEsol": 106.84}, "shifts": [{"from": "the substrate's own line", "eV": {"r²SCAN": -0.87, "HSE06": -0.82, "PBEsol": -0.74}, "initial-state_part_in_r²SCAN_eV": -0.67, "final-state_part_in_r²SCAN_eV": -0.2}, {"from": "free SiF2's Si bonded to 2 F", "eV": {"r²SCAN": -3.23, "HSE06": -3.31, "PBEsol": -3.35}, "initial-state_part_in_r²SCAN_eV": -1.13, "final-state_part_in_r²SCAN_eV": -2.1}], "in_r²SCAN": {"bader_charge_without_and_with_the_hole_e": [2.05, 1.71], "species'_gain_of_bader_electrons_with_the_hole": 1.09, "correction_for_the_hole's_images_already_included_eV": 2.17}}, {"line": "F 1s", "atom": "F2", "which_is": "F in F2Si, bonded to Si", "atoms_like_it_with_itself": 2, "bond_lengths_ang": {"Si": [1.6]}, "height_over_the_clean_face's_outermost_heavy_atom_ang": 0.3, "binding_energy_eV": {"r²SCAN": 691.35, "HSE06": 691.27, "PBEsol": 691.26}, "shifts": [{"from": "free SiF2's F bonded to Si", "eV": {"r²SCAN": -1.86, "HSE06": -1.84, "PBEsol": -1.96}, "initial-state_part_in_r²SCAN_eV": -0.93, "final-state_part_in_r²SCAN_eV": -0.93}], "in_r²SCAN": {"bader_charge_without_and_with_the_hole_e": [-0.85, -0.02], "species'_gain_of_bader_electrons_with_the_hole": 0.47, "range_of_the_like_atoms'_initial-state_shifts_from_this_one_eV": [0.0, 0.21], "correction_for_the_hole's_images_already_included_eV": 2.26}}, {"line": "Si 2p3/2", "atom": "Si3", "which_is": "surface Si bonded to O and 2 C, and to Si of the species", "atoms_like_it_with_itself": 1, "bond_lengths_ang": {"O": [1.67], "C": [1.86, 1.87], "species Si": [2.37]}, "height_over_the_clean_face's_outermost_heavy_atom_ang": -1.4, "binding_energy_eV": {"r²SCAN": 105.78, "HSE06": 105.84, "PBEsol": 105.74}, "shifts": [{"from": "the substrate's own line", "eV": {"r²SCAN": -2.06, "HSE06": -2.02, "PBEsol": -1.84}, "initial-state_part_in_r²SCAN_eV": -1.49, "final-state_part_in_r²SCAN_eV": -0.57}], "in_r²SCAN": {"bader_charge_without_and_with_the_hole_e": [2.47, 1.34], "correction_for_the_hole's_images_already_included_eV": 2.17}}, {"line": "C 1s", "atom": "C4", "which_is": "surface C bonded to 3 H, and to Si of the species", "atoms_like_it_with_itself": 1, "bond_lengths_ang": {"H": [1.09, 1.09, 1.09], "species Si": [1.84]}, "height_over_the_clean_face's_outermost_heavy_atom_ang": -2.0, "binding_energy_eV": {"r²SCAN": 288.99, "HSE06": 289.02, "PBEsol": 288.96}, "in_r²SCAN": {"bader_charge_without_and_with_the_hole_e": [-0.79, -1.46], "correction_for_the_hole's_images_already_included_eV": 2.14}}], "agreement_of_the_functionals": {"shifts_whose_sign_they_agree_on": 4, "shifts_whose_sign_they_disagree_on": 0, "their_mean_span": "0.14 eV, or 7% of the shifts' mean size"}, "clean_face's_top_atoms'_binding_energies_in_r²SCAN_eV": ["C bonded to 3 H and Si, 0.0 Å deep: 289.00", "Si bonded to O and 3 C, 1.4 Å deep: 105.70", "Si bonded to 4 O, 4.9 Å deep: 107.86", "C bonded to 3 H and Si, 0.8 Å deep: 288.84", "C bonded to 3 H and Si, 1.9 Å deep: 288.60", "Si bonded to 4 O, 4.3 Å deep: 107.73"], "structure": {"about": "In Å, with z along the outward normal. The atoms with lines are numbered, and the rest of the species and the slab's nearest atoms follow.", "cell_ang": [[12.857, 0.0, 0.0], [-2.052, 12.692, 0.0], [0.0, 0.0, 23.0]], "atoms": ["Si1 0.00 0.00 0.00", "F2 0.36 0.10 1.56", "Si3 -2.35 -0.22 -0.21", "C4 1.18 -1.18 -0.78", "F 0.38 1.46 -0.59", "H 0.93 -1.33 -1.84", "H 2.20 -0.79 -0.73", "H 1.16 -2.16 -0.30", "O -2.72 -1.22 -1.50", "C -3.14 -0.94 1.30", "C -2.95 1.50 -0.59", "H 1.94 1.69 -1.76", "H -4.20 -1.14 1.11", "H -3.08 -0.24 2.14", "H -2.86 2.15 0.29", "H -2.35 1.96 -1.39", "H -3.99 1.49 -0.92", "H -2.68 -1.87 1.61", "O 2.74 1.32 -2.16", "Si -2.52 -0.86 -3.07", "H -1.38 -3.08 -0.81", "H -0.86 -2.86 0.86", "O -1.17 0.02 -3.14", "O -0.19 2.43 -3.59", "H -4.99 1.08 1.23", "H 1.87 -3.67 1.26", "O 2.52 -3.19 -3.10", "H 1.80 4.01 1.11", "C -1.16 -3.60 0.11"]}, "run_times": ["the ground state of a slab in VASP, in PBEsol and then r²SCAN and then HSE06, with its answer to a field (163 atoms): 1,653 s on 16 vCPUs (AMD EPYC).", "a core hole of a slab in VASP, in PBEsol and then r²SCAN and then HSE06, 4 runs (163 atoms): 713 to 1,094 s each on 16 vCPUs (AMD EPYC, Intel Xeon)."]}